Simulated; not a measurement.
{"formula": "Sr3Ga3Ge2SbO14", "space_group": "P321", "property": "phonon spectrum", "method": {"name": "harmonic phonons by finite displacements in r²SCAN", "program": "The DFT code for the forces and phonopy 4.13 for the interpolation, with our own scripts for the force constants and sums", "known_error": "In our tests of r²SCAN on insulators without moments, the highest optical frequency at Γ, without any longitudinal shift, was typically 1.3% from the measured one (91 crystals) and the entropy at 298 K 1.2% (62), with nine in ten within about 6 and 4%, but one soft polar mode was 30% too low."}, "notes": ["The force constants are from frozen waves at 6 distinct wavevectors, on a superlattice that is at least 16 Å across.", "The LO–TO splitting is from Born charges and ε∞ found by perturbation theory with r²SCAN.", "The sums over the modes are given whether or not the crystal survives to each temperature, and leave out anharmonicity and thermal expansion.", "An instability between the calculated wavevectors could be missed, as could a weak one to a uniform strain.", "The Debye temperature is that of a Debye spectrum with the same mean frequency, and can lie far from the usual one, which rests on the sound waves.", "The dispersion's lines are in the reciprocal axes of the conventional cell, and run from Γ up to the wave that doubles the primitive cell. A point with * is interpolated, which is least sure for the lowest branches, and can make a real mode imaginary. At ζ = 0 the longitudinal modes have their shift for that direction.", "The values leave out spin–orbit coupling.", "The remaining notes are on the crystal's structure and ground state.", "The gap in r²SCAN is typically 20 to 30% too narrow, by our tests."], "structure": {"cell": {"a": 8.38, "c": 5.13}, "sites": [["Sr", "3e", 0.4284, 0, 0], ["Ga", "3f", 0.7548, 0, 0.5], ["Ge", "2d", "1/3", "2/3", 0.4715], ["Sb", "1a", 0, 0, 0], ["O", "2d", "1/3", "2/3", 0.8059], ["O", "6g", 0.0897, 0.2187, 0.769], ["O", "6g", 0.16, 0.6974, 0.3239]], "relaxed_in": "r²SCAN", "starting_structure": "a calculated one from the Materials Cloud three-dimensional crystals database, as copied in the data set Massive Atomic Diversity"}, "values": {"has_imaginary_modes": false, "highest_frequency_cm-1": 834, "optical_frequencies_at_gamma_cm-1": [49, 98, 98, 101, 110, 110, 118, 118, 124, 127, 127, 137, 153, 153, 164, 174, 177, 177, 188, 188, 197, 201, 225, 225, 227, 243, 246, 246, 270, 270, 289, 289, 304, 304, 323, 332, 336, 336, 371, 371, 471, 471, 480, 480, 500, 500, 516, 518, 540, 556, 561, 561, 639, 639, 660, 707, 707, 741, 742, 742, 786, 790, 796, 796, 822, 834], "frequencies_at_zone_boundary_cm-1": {"M": [56, 57, 62, 72, 74, 81, 92, 106, 109, 118, 121, 131, 134, 138, 148, 151, 154, 160, 164, 171, 181, 187, 191, 194, 210, 216, 225, 229, 235, 249, 257, 271, 280, 284, 294, 309, 309, 320, 322, 337, 358, 375, 396, 471, 477, 484, 486, 497, 501, 518, 522, 538, 556, 564, 573, 641, 659, 667, 708, 717, 739, 740, 776, 786, 789, 790, 818, 828, 830], "L": [75, 77, 85, 94, 98, 102, 103, 104, 104, 106, 116, 124, 131, 140, 142, 159, 162, 166, 167, 170, 182, 184, 186, 197, 201, 207, 210, 220, 229, 237, 239, 249, 273, 274, 279, 291, 334, 334, 342, 345, 354, 363, 377, 470, 473, 486, 494, 500, 500, 516, 536, 536, 544, 555, 571, 650, 652, 662, 701, 708, 739, 760, 772, 778, 799, 810, 813, 822, 822], "A": [83, 83, 88, 88, 88, 95, 100, 100, 120, 120, 125, 125, 125, 126, 137, 137, 172, 172, 175, 177, 177, 177, 179, 196, 204, 204, 217, 228, 228, 236, 240, 254, 254, 255, 294, 294, 327, 327, 344, 344, 366, 368, 368, 464, 464, 492, 492, 517, 517, 517, 528, 538, 538, 539, 576, 646, 646, 696, 700, 700, 740, 740, 768, 792, 792, 807, 812, 826, 828]}, "dispersion_cm-1": {"(ζ, 0, 0)": {"ζ = 0": [0, 0, 0, 49, 98, 99, 101, 110, 111, 118, 121, 124, 127, 130, 137, 153, 160, 164, 174, 177, 183, 188, 197, 201, 201, 225, 227, 229, 243, 246, 254, 270, 277, 289, 290, 304, 310, 323, 332, 336, 358, 371, 391, 471, 477, 480, 484, 500, 505, 516, 517, 540, 556, 561, 576, 639, 660, 675, 707, 709, 741, 742, 773, 786, 790, 796, 816, 822, 834], "ζ = 1/4*": [31, 35, 49, 63, 87, 93, 94, 105, 109, 116, 119, 130, 134, 135, 141, 154, 158, 162, 169, 176, 178, 190, 192, 197, 204, 221, 227, 231, 235, 247, 259, 270, 280, 286, 292, 306, 310, 322, 326, 337, 359, 373, 394, 471, 476, 482, 488, 495, 504, 518, 520, 539, 556, 562, 575, 640, 660, 671, 708, 712, 740, 741, 774, 786, 789, 793, 817, 825, 832], "ζ = 1/2": [56, 57, 62, 72, 74, 81, 92, 106, 109, 118, 121, 131, 134, 138, 148, 151, 154, 160, 164, 171, 181, 187, 191, 194, 210, 216, 225, 229, 235, 249, 257, 271, 280, 284, 294, 309, 309, 320, 322, 337, 358, 375, 396, 471, 477, 484, 486, 497, 501, 518, 522, 538, 556, 564, 573, 641, 659, 667, 708, 717, 739, 740, 776, 786, 789, 790, 818, 828, 830]}, "(ζ, ζ, 0)": {"ζ = 0": [0, 0, 0, 49, 98, 99, 101, 110, 111, 118, 121, 124, 127, 130, 137, 153, 160, 164, 174, 177, 183, 188, 197, 201, 201, 225, 227, 229, 243, 246, 254, 270, 277, 289, 290, 304, 310, 323, 332, 336, 358, 371, 391, 471, 477, 480, 484, 500, 505, 516, 517, 540, 556, 561, 576, 639, 660, 675, 707, 709, 741, 742, 773, 786, 790, 796, 816, 822, 834], "ζ = 1/3*": [44, 44, 64, 78, 83, 83, 105, 105, 107, 126, 126, 127, 127, 137, 137, 148, 158, 158, 166, 178, 178, 184, 189, 189, 215, 215, 229, 232, 232, 254, 261, 261, 271, 290, 290, 310, 310, 320, 323, 338, 366, 366, 397, 472, 472, 486, 493, 493, 500, 520, 520, 538, 557, 569, 569, 653, 653, 659, 715, 715, 736, 740, 781, 781, 789, 789, 818, 830, 830], "ζ = 1/2": [56, 57, 62, 72, 74, 81, 92, 106, 109, 118, 121, 131, 134, 138, 148, 151, 154, 160, 164, 171, 181, 187, 191, 194, 210, 216, 225, 229, 235, 249, 257, 271, 280, 284, 294, 309, 309, 320, 322, 337, 358, 375, 396, 471, 477, 484, 486, 497, 501, 518, 522, 538, 556, 564, 573, 641, 659, 667, 708, 717, 739, 740, 776, 786, 789, 790, 818, 828, 830]}, "(0, 0, ζ)": {"ζ = 0": [0, 0, 0, 71, 98, 98, 109, 110, 110, 118, 118, 124, 127, 127, 140, 153, 153, 164, 177, 177, 178, 188, 188, 197, 215, 225, 225, 227, 246, 246, 247, 270, 270, 289, 289, 304, 304, 332, 336, 336, 343, 371, 371, 471, 471, 480, 480, 500, 500, 517, 528, 556, 561, 561, 567, 639, 639, 707, 707, 714, 741, 742, 742, 790, 796, 796, 820, 831, 834], "ζ = 1/4": [50, 50, 72, 94, 97, 102, 106, 109, 116, 117, 118, 119, 127, 129, 131, 150, 153, 166, 167, 171, 176, 177, 188, 207, 215, 216, 218, 222, 239, 242, 246, 253, 262, 285, 291, 295, 322, 327, 331, 343, 361, 368, 369, 462, 471, 482, 492, 500, 514, 516, 529, 546, 548, 554, 574, 638, 649, 692, 702, 712, 739, 743, 757, 793, 795, 795, 821, 826, 832], "ζ = 1/2": [83, 83, 88, 88, 88, 95, 100, 100, 120, 120, 125, 125, 125, 126, 137, 137, 172, 172, 175, 177, 177, 177, 179, 196, 204, 204, 217, 228, 228, 236, 240, 254, 254, 255, 294, 294, 327, 327, 344, 344, 366, 368, 368, 464, 464, 492, 492, 517, 517, 517, 528, 538, 538, 539, 576, 646, 646, 696, 700, 700, 740, 740, 768, 792, 792, 807, 812, 826, 828]}}, "density_of_states": {"bin_width_cm-1": 50, "percent_of_modes": [1, 8, 13, 12, 9, 7, 6, 4, 0, 7, 6, 4, 2, 3, 4, 6, 5]}, "mean_frequency_cm-1": 365, "mean_frequency_by_element_cm-1": {"Sr": 131, "Ga": 249, "Ge": 301, "Sb": 242, "O": 458}, "debye_temperature_of_the_mean_frequency_K": 700, "widest_gap_cm-1": 64, "branch_groups": [{"branches": 43, "range_cm-1": [0, 397], "kinetic_energy_percent": {"O": 45, "Sr": 21, "Ga": 18, "Ge": 11}}, {"branches": 12, "range_cm-1": [461, 576], "kinetic_energy_percent": {"O": 85}}, {"branches": 5, "range_cm-1": [637, 721], "kinetic_energy_percent": {"O": 91}}, {"branches": 9, "range_cm-1": [736, 834], "kinetic_energy_percent": {"O": 90}}], "zero_point_energy_meV_per_atom": 67.9, "vibrational_free_energy_meV_per_atom": {"50 K": 68, "100 K": 66, "200 K": 55, "298 K": 38, "600 K": -53, "1000 K": -227}, "vibrational_entropy_J_per_K_mol_atoms": {"50 K": 1.6, "100 K": 5.8, "200 K": 14.0, "298 K": 20.8, "600 K": 35.6, "1000 K": 47.7}, "isochoric_heat_capacity_J_per_K_mol_atoms": {"50 K": 3.6, "100 K": 8.8, "200 K": 15.2, "298 K": 18.8, "600 K": 22.9, "1000 K": 24.2}, "isochoric_specific_heat_at_298_K_J_per_g_K": 0.449, "mean_on_site_force_constant_N_per_m": {"Sr": 105, "Ga": 361, "Ge": 609, "Sb": 609, "O": 249}, "rms_displacement_along_one_axis_at_298_K_Å": {"Sr": 0.087, "Ga": 0.075, "Ge": 0.074, "Sb": 0.067, "O": 0.099}, "rms_displacement_along_one_axis_at_0_K_Å": {"Sr": 0.041, "Ga": 0.038, "Ge": 0.036, "Sb": 0.03, "O": 0.059}, "rms_displacement_by_axis_at_298_K_Å": {"Sr": {"c": 0.085, "perpendicular to c": 0.088}, "Ga": {"c": 0.07, "perpendicular to c": 0.077}, "Ge": {"c": 0.072, "perpendicular to c": 0.075}, "Sb": {"c": 0.058, "perpendicular to c": 0.071}, "O": {"c": 0.09, "perpendicular to c": 0.103}}}, "ground_state": {"method": "r²SCAN", "program": "dft", "energy_above_hull_meV_per_atom": 0, "magnetic_order": "none"}, "notes_on_the_results": {"notes": ["The optical frequencies at Γ are without the shift of the longitudinal modes, which takes none above the highest.", "The zone's boundary is listed only where a wave doubles the cell. The softest mode there has 27% of its kinetic energy on Sr, 23% on O, 20% on Sb, 20% on Ga and 10% on Ge, and moves the atoms mostly perpendicular to c."]}, "run_times": {"this_property": ["r²SCAN single point (23 atoms, 96 k-points): 27 s on 4 vCPUs (AMD EPYC).", "r²SCAN single point, 156 runs: from 10 s (23 atoms, 96 k-points) to 1.7 min (92 atoms, 24 k-points) on 16 vCPUs, summing to 1.9 h.", "r²SCAN DFPT permittivity and Born charges with their ground state (23 atoms, 36 k-points, further k-points of its own for the field's response): 19 s on 16 vCPUs (AMD EPYC).", "phonopy, phonon spectrum and thermal properties from given force constants (23 atoms): 7 s on 4 vCPUs (AMD EPYC).", "phonopy, phonon density of states from given force constants (23 atoms): 4 s on 4 vCPUs (AMD EPYC).", "phonopy, phonon dispersion from given force constants (23 atoms): 2 s on 4 vCPUs (AMD EPYC).", "Together these used 31 vCPU-hours."]}}